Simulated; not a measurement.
{"molecule": "Ni(CO)3(thf)", "what": "How tricarbonyl(tetrahydrofuran)nickel ionises, takes up an electron and breaks into ions, in the gas", "formula": "C7H8NiO4", "ligands": {"CO": "carbonyl", "thf": "tetrahydrofuran"}, "about": "Each species is calculated as one molecule in vacuum, in its lowest form found. Molecules are chosen to fill series, and some have never been made.", "series": ["The ions of M(CO)3(thf), in the gas", "The ions of Ni(CO)3L (L neutral), in the gas", "Ions by the loss of CO from M(CO)3(thf), in the gas", "Ions by the loss of CO from Ni(CO)3L (L neutral), in the gas", "Ions by the loss of thf from M(CO)3(thf), in the gas", "Ions by the loss of L from Ni(CO)3L (L neutral), in the gas"], "method": {"program": "PySCF 2.15.1, with density fitting. Our own code converges most of its orbitals, by direct minimisation, moves the atoms, and does some of its sums in a faster order.", "structures": "Relaxed in ωB97X-D3(BJ) and def2-TZVP (def2-SVP on C and H past 12 atoms), with core potentials beyond Kr, and with diffuse s and p functions for an anion. Differences of its forces gave the harmonic vibrations. Hirshfeld's charges and spins rest on spherical, spin-restricted Hartree–Fock atoms in their ground configurations, with fractional fillings.", "search": "A neutral's shapes, conformers and spins were searched with the learned potential OrbMol-v2, and then with DFT. Each ion was relaxed in its likely spins, first in def2-SVP, from the neutral's structure, from forms that the potential proposed and, with up to 8 atoms, from stretched and bent ones. It's the lowest form that any start reached, even if its bonds changed. Other isomers weren't searched for, and may lie lower.", "energies": "Differences of single points on those structures, with all electrons and scalar relativity (X2C), in x2c-TZVPPall with diffuse s, p and d functions (on H, x2c-TZVPall with a diffuse s). Each electronic state is the lowest found in ωB97X-D3(BJ), and the other methods start from it. Open shells are unrestricted, and so is a singlet where that was found to lower it. The main method is ωB97M-V, whose VV10 term is added after convergence, and B2GP-PLYP is a double hybrid. Each species has the spin that is lowest in ωB97M-V, unless all three other functionals put another lower. PBE0, and r²SCAN more so, tend to spread a hole or an extra electron too widely, which makes such ions too stable. An anion counts only if it holds its electron, in ωB97M-V and at its own structure, since the energy of one that doesn't depends on the basis.", "shared_terms": "Every method's value includes the same spin–orbit shift, from two-component X2C with Boettger's screening, in a split-valence basis, with 30% exact and 70% non-collinear Slater exchange, whose spin part is scaled where a transition metal's spin would otherwise change. In tests that scaling itself lowered a state by up to 0.14 eV (2% of an ionisation energy), and which states had it isn't recorded. The shift can also miss much of a degenerate level's lowering, which matters most in small radicals of heavy metals. Adiabatic values and thresholds are for 0 K, with the same unscaled zero-point energies. Vertical ones have none. An affinity is positive where the anion lies below the neutral.", "neutrals_whose_search_was_refined_in_PBE0-D3(BJ)_in_dft": ["Ni(CO)3(thf)", "Ni(CO)2(thf)", "CO", "Ni(CO)3", "THF"]}, "checks_against_measurements": ["On 24 measured vertical ionisation energies of transition metals' compounds (d⁰ and d¹⁰ halides and oxides, metallocenes and two carbonyls), ωB97M-V is off by a mean of 0.22 eV (2.3%), which passes the limit of 5% that was set beforehand, as do its trends. It had no case like this one, so this counts as unchecked.", "On 23 measured adiabatic ionisation energies of transition metals' compounds (small oxides, carbonyls, Cp compounds and three monofluorides), ωB97M-V is off by a mean of 0.22 eV (2.9%), which passes the limit of 5% that was set beforehand, as do its trends. It had no case like this one, so this counts as unchecked.", "On 36 measured adiabatic electron affinities of transition metals' compounds (mostly oxides and carbonyls, with only two halides), ωB97M-V is off by a mean of 0.20 eV (9.8%), which passes the limit of 12% that was set beforehand, as do its trends. It had no case like this one, so this counts as unchecked.", "On 14 measured vertical detachment energies (two thirds of them of metal halides' closed-shell anions), ωB97M-V is off by a mean of 0.13 eV (2.7%), but that is too few to judge. It gave no value for 1 more. Its mean signed error is -2.0%, and its largest is 0.22 eV. Its differences between related molecules are 17% off, and 5 of the 5 that are clearly not zero have the right sign. The other methods' mean errors are PBE0-D3(BJ) 11.1% on 14, r²SCAN-D4 15.0% on 14, B2GP-PLYP-D3(BJ) 5.4% on 14, CCSD(T) 1.2% on 14.", "On 16 measured thresholds of dissociative ionisation (of halomethanes, three hydrides and three carbonyls), ωB97M-V is off by a mean of 0.25 eV (2.1%), which passes the limit of 3% that was set beforehand, as do its trends. It had no case like this one, so this counts as unchecked.", "Vertical affinities and the other thresholds have no check of their own."], "check_of_the_search": "120 of these molecules, of up to 25 atoms, were drawn at random and calculated again from other starts, with twice the search. Of 63 main-group ones, 59 kept their ionisation energies and adiabatic affinity within 0.05 eV (about 0.5% of an ionisation energy), and in 1 a value changed by over 0.2 eV or only one search found the ion. Of 57 with a transition metal, 54 kept their ionisation energies and adiabatic affinity within 0.05 eV (about 0.5% of an ionisation energy), and in none a value changed by over 0.2 eV or only one search found the ion.", "check_in_a_second_code": "Psi4 1.11 repeated ωB97M-V's single points for 56 small molecules drawn at random, from its own first guess and with no search for the electronic state. Of 99 adiabatic ionisation energies and affinities, 88 agree within 0.02 eV (about 0.2% of an ionisation energy, or 1% of an affinity), and 9 differ by over 0.1 eV. In 8 of those Psi4's total energies are the higher, as they would be if it stopped in a higher state. The median difference is 0.3 meV. ", "doubts": ["Some of these results are doubtful; see the notes after them."], "ionisation": {"vertical_ionisation_energy": {"eV": {"ωB97M-V": 7.26, "PBE0-D3(BJ)": 7.41, "r²SCAN-D4": 7.9, "B2GP-PLYP-D3(BJ)": 9.35}, "agreement": "They agree on its sign, and span 2.09 eV (29% of ωB97M-V's).", "of_which_eV": {"spin–orbit": -0.02}}, "adiabatic_ionisation_energy": {"eV": {"ωB97M-V": 6.47, "PBE0-D3(BJ)": 6.74, "r²SCAN-D4": 7.46, "B2GP-PLYP-D3(BJ)": 8.72}, "agreement": "They agree on its sign, and span 2.25 eV (35% of ωB97M-V's).", "of_which_eV": {"zero-point": -0.03, "spin–orbit": 0.0}}, "the_ion's_relaxation_from_the_neutral's_structure_in_ωB97M-V_eV": -0.79, "the_orbital_that_is_emptied_in_ωB97M-V": {"percent_on": {"Ni 3d": 78, "C 2p": 8, "O 2p": 8}, "rms_radius_Å": 1.2, "without_that_electron_it_is_a": "doublet"}}, "attachment": {"adiabatic_electron_affinity": {"the_ion_is": "loosely held pieces", "eV": {"ωB97M-V": 0.82, "PBE0-D3(BJ)": 1.14, "r²SCAN-D4": 1.21, "B2GP-PLYP-D3(BJ)": 0.41}, "agreement": "They agree on its sign, and span 0.80 eV (98% of ωB97M-V's).", "of_which_eV": {"zero-point": 0.05, "spin–orbit": 0.0}}, "anion's_vertical_detachment_energy": {"the_ion_is": "loosely held pieces", "eV": {"ωB97M-V": 1.26, "PBE0-D3(BJ)": 1.52, "r²SCAN-D4": 1.7, "B2GP-PLYP-D3(BJ)": 1.17}, "agreement": "They agree on its sign, and span 0.53 eV (42% of ωB97M-V's).", "of_which_eV": {"spin–orbit": 0.0}}, "the_extra_electron's_orbital_in_the_relaxed_anion_in_ωB97M-V": {"percent_on": {"C 2p": 64, "O 2p": 24, "beyond the free atoms' filled and partly filled shells": 12}, "rms_radius_Å": 2.3, "without_that_electron_it_is_a": "singlet"}, "notes": ["At the neutral's structure, Ni(CO)3(thf)⁻ isn't bound in these calculations, so no vertical affinity is given.", "Ni(CO)3(thf)⁻ has 1 stretched or broken Ni–O bond (4.88 Å). Without the long bond, its pieces are C3NiO3 (Hirshfeld charge -0.91) and C4H8O (Hirshfeld charge -0.09).", "A spectrum is unlikely to show the adiabatic value, since that form is so unlike the neutral, and a barrier may lie between them.", "With its dipole of 4.6 D in ωB97M-V, the neutral may hold an electron very weakly at its own structure, farther out than these bases reach."]}, "breaking": {"a_threshold_is": "The least energy that an electron has to bring, for two parts at rest in their lowest forms. An ion can appear later than that, since no barrier or rate of breaking is calculated, and attachment happens only at the molecule's resonances, which aren't calculated either. A negative threshold means that the step gives out energy. To break a bond into neutrals or an ion pair, an electron usually has to excite the molecule first, which can take several eV more than the energy given. Only the breaks that are listed were calculated, and another, such as one within a ligand or the loss of H2 or HX, may need less.", "breaks": [{"parts": [{"species": "Ni(CO)2(thf)", "name": "dicarbonyl(tetrahydrofuran)nickel", "spins": {"Ni(CO)2(thf)": "singlet", "Ni(CO)2(thf)⁺": "doublet", "Ni(CO)2(thf)⁻": "doublet"}, "in_ωB97M-V_eV": {"adiabatic ionisation energy": 6.14, "adiabatic electron affinity, to Ni(CO)2(thf)⁻ (as loosely held pieces)": 0.05}, "notes": ["Ni(CO)2(thf)⁻ has 1 stretched or broken Ni–O bond (4.59 Å). Without the long bond, its pieces are C2NiO2 (Hirshfeld charge -0.91) and C4H8O (Hirshfeld charge -0.09).", "In the search's def2-SVP, the lowest form with the neutral's bonds is a doublet 0.1 eV higher, which may not be a minimum."]}, {"species": "CO", "name": "carbon monoxide", "spins": {"CO": "singlet", "CO⁺": "doublet"}, "in_ωB97M-V_eV": {"adiabatic ionisation energy": 14.21}, "notes": ["No form of CO⁻ was found that holds its electron and lies less than 1 eV above CO, in ωB97X-D3(BJ) and without zero-point energy."]}], "thresholds": [{"bond dissociation energy at 0 K": "Ni(CO)3(thf) → Ni(CO)2(thf) + CO", "eV": {"ωB97M-V": 0.93, "PBE0-D3(BJ)": 1.1, "r²SCAN-D4": 1.34, "B2GP-PLYP-D3(BJ)": 1.38}, "agreement": "They agree on its sign, and span 0.45 eV (48% of ωB97M-V's).", "of_which_eV": {"zero-point": -0.08, "spin–orbit": 0.0}}, {"dissociative ionisation": "e⁻ + Ni(CO)3(thf) → Ni(CO)2(thf)⁺ + CO + 2 e⁻", "eV": {"ωB97M-V": 7.07, "PBE0-D3(BJ)": 7.43, "r²SCAN-D4": 8.35, "B2GP-PLYP-D3(BJ)": 9.44}, "agreement": "They agree on its sign, and span 2.37 eV (34% of ωB97M-V's).", "of_which_eV": {"zero-point": -0.09, "spin–orbit": 0.0}, "dissociation_energy_of_Ni(CO)3(thf)⁺_into_these_in_ωB97M-V_eV": 0.6}, {"dissociative ionisation": "e⁻ + Ni(CO)3(thf) → Ni(CO)2(thf) + CO⁺ + 2 e⁻", "eV": {"ωB97M-V": 15.14, "PBE0-D3(BJ)": 15.07, "r²SCAN-D4": 15.17, "B2GP-PLYP-D3(BJ)": 15.4}, "agreement": "They agree on its sign, and span 0.33 eV (2% of ωB97M-V's).", "of_which_eV": {"zero-point": -0.08, "spin–orbit": 0.0}, "dissociation_energy_of_Ni(CO)3(thf)⁺_into_these_in_ωB97M-V_eV": 8.68}, {"dissociative attachment": "e⁻ + Ni(CO)3(thf) → Ni(CO)2(thf)⁻ (as loosely held pieces) + CO", "eV": {"ωB97M-V": 0.88, "PBE0-D3(BJ)": 0.84, "r²SCAN-D4": 1.17, "B2GP-PLYP-D3(BJ)": 3.53}, "agreement": "They agree on its sign, and span 2.69 eV (306% of ωB97M-V's).", "of_which_eV": {"zero-point": -0.14, "spin–orbit": 0.0}, "dissociation_energy_of_Ni(CO)3(thf)⁻_into_these_in_ωB97M-V_eV": 1.7}, {"ion pair": "e⁻ + Ni(CO)3(thf) → Ni(CO)2(thf)⁻ (as loosely held pieces) + CO⁺ + e⁻", "eV": {"ωB97M-V": 15.09, "PBE0-D3(BJ)": 14.82, "r²SCAN-D4": 15.0, "B2GP-PLYP-D3(BJ)": 17.55}, "agreement": "They agree on its sign, and span 2.73 eV (18% of ωB97M-V's).", "of_which_eV": {"zero-point": -0.14, "spin–orbit": 0.0}}]}, {"parts": [{"species": "Ni(CO)3", "name": "tricarbonylnickel", "spins": {"Ni(CO)3": "singlet", "Ni(CO)3⁺": "doublet", "Ni(CO)3⁻": "doublet"}, "in_ωB97M-V_eV": {"adiabatic ionisation energy": 7.57, "adiabatic electron affinity": 0.89}}, {"species": "THF", "name": "tetrahydrofuran", "spins": {"THF": "singlet", "THF⁺": "doublet"}, "in_ωB97M-V_eV": {"adiabatic ionisation energy": 9.22}, "notes": ["No form of THF⁻ was found that holds its electron and lies less than 1 eV above THF, in ωB97X-D3(BJ) and without zero-point energy."]}], "thresholds": [{"bond dissociation energy at 0 K": "Ni(CO)3(thf) → Ni(CO)3 + THF", "eV": {"ωB97M-V": 0.37, "PBE0-D3(BJ)": 0.38, "r²SCAN-D4": 0.58, "B2GP-PLYP-D3(BJ)": 0.78}, "agreement": "They agree on its sign, and span 0.41 eV (111% of ωB97M-V's).", "of_which_eV": {"zero-point": -0.05, "spin–orbit": 0.0}}, {"dissociative ionisation": "e⁻ + Ni(CO)3(thf) → Ni(CO)3⁺ + THF + 2 e⁻", "eV": {"ωB97M-V": 7.94, "PBE0-D3(BJ)": 8.23, "r²SCAN-D4": 9.23, "B2GP-PLYP-D3(BJ)": 10.35}, "agreement": "They agree on its sign, and span 2.41 eV (30% of ωB97M-V's).", "of_which_eV": {"zero-point": -0.07, "spin–orbit": 0.0}, "dissociation_energy_of_Ni(CO)3(thf)⁺_into_these_in_ωB97M-V_eV": 1.47}, {"dissociative ionisation": "e⁻ + Ni(CO)3(thf) → Ni(CO)3 + THF⁺ + 2 e⁻", "eV": {"ωB97M-V": 9.59, "PBE0-D3(BJ)": 9.43, "r²SCAN-D4": 9.5, "B2GP-PLYP-D3(BJ)": 10.11}, "agreement": "They agree on its sign, and span 0.68 eV (7% of ωB97M-V's).", "of_which_eV": {"zero-point": -0.14, "spin–orbit": 0.0}, "dissociation_energy_of_Ni(CO)3(thf)⁺_into_these_in_ωB97M-V_eV": 3.13}, {"dissociative attachment": "e⁻ + Ni(CO)3(thf) → Ni(CO)3⁻ + THF", "eV": {"ωB97M-V": -0.52, "PBE0-D3(BJ)": -0.83, "r²SCAN-D4": -0.89, "B2GP-PLYP-D3(BJ)": -0.1}, "agreement": "They agree on its sign, and span 0.79 eV (152% of ωB97M-V's).", "of_which_eV": {"zero-point": -0.06, "spin–orbit": 0.0}, "dissociation_energy_of_Ni(CO)3(thf)⁻_into_these_in_ωB97M-V_eV": 0.3}, {"ion pair": "e⁻ + Ni(CO)3(thf) → Ni(CO)3⁻ + THF⁺ + e⁻", "eV": {"ωB97M-V": 8.7, "PBE0-D3(BJ)": 8.23, "r²SCAN-D4": 8.02, "B2GP-PLYP-D3(BJ)": 9.22}, "agreement": "They agree on its sign, and span 1.20 eV (14% of ωB97M-V's).", "of_which_eV": {"zero-point": -0.15, "spin–orbit": 0.0}}]}], "notes": ["In ωB97M-V the lowest dissociative ionisation here is e⁻ + Ni(CO)3(thf) → Ni(CO)2(thf)⁺ + CO + 2 e⁻, at 7.07 eV. It's the lowest in the other methods too.", "In ωB97M-V the lowest dissociative attachment here is e⁻ + Ni(CO)3(thf) → Ni(CO)3⁻ + THF, at -0.52 eV. It's the lowest in the other methods too."]}, "structures": [{"species": "Ni(CO)3(thf)", "spin": "singlet", "in_ωB97X-D3(BJ)": {"parts": [{"part": "Ni", "count": 1, "Hirshfeld_charge_e": -0.07}, {"part": "CO", "count": 3, "distances_Å": {"Ni–C": 1.81}, "Hirshfeld_charge_e": -0.03}, {"part": "thf", "count": 1, "distances_Å": {"Ni–O": 2.173}, "Hirshfeld_charge_e": 0.18}], "angles_degrees": {"C–Ni–C": [113, 114], "C–Ni–O": [104, 105]}, "zero_point_energy_eV": 3.898, "atoms_Å": "Ni 0.000 0.000 0.000; C -0.205 -0.847 -1.586; O -0.310 -1.323 -2.619; C -1.071 1.447 0.186; O -1.709 2.391 0.247; C 1.720 0.286 0.475; O 2.812 0.518 0.717; C -0.663 -3.412 2.726; C -1.099 -2.242 3.641; C -0.723 -0.992 2.839; O -0.728 -1.420 1.474; C -0.118 -2.714 1.472; H 0.102 -4.050 3.191; H -1.520 -4.052 2.474; H -0.599 -2.258 4.620; H -2.184 -2.272 3.821; H -1.432 -0.158 2.929; H 0.288 -0.628 3.100; H 0.980 -2.595 1.516; H -0.382 -3.204 0.525"}}, {"species": "Ni(CO)3(thf)⁺", "spin": "doublet", "⟨S²⟩_in_ωB97M-V": 0.76, "starts_relaxed": {"by the learned potential": 24, "by DFT": 2}, "in_ωB97X-D3(BJ)": {"parts": [{"part": "Ni", "count": 1, "Hirshfeld_charge_e": 0.15, "Hirshfeld_spin": 0.92}, {"part": "CO", "count": 3, "distances_Å": {"Ni–C": 1.962}, "Hirshfeld_charge_e": 0.17, "Hirshfeld_spin": 0.0}, {"part": "thf", "count": 1, "distances_Å": {"Ni–O": 1.999}, "Hirshfeld_charge_e": 0.32, "Hirshfeld_spin": 0.04}], "angles_degrees": {"C–Ni–C": [100, 101, 121], "C–Ni–O": [100, 101, 137]}, "zero_point_energy_eV": 3.873, "atoms_Å": "Ni 0.000 0.000 0.000; C 0.391 -1.102 -1.575; O 0.692 -1.696 -2.481; C -1.014 1.459 -0.836; O -1.626 2.282 -1.293; C 1.415 1.019 0.903; O 2.276 1.577 1.361; C -0.631 -3.505 2.427; C -0.820 -2.397 3.466; C -0.128 -1.214 2.810; O -0.340 -1.408 1.378; C -0.822 -2.762 1.114; H 0.385 -3.926 2.487; H -1.348 -4.330 2.539; H -0.380 -2.640 4.443; H -1.890 -2.182 3.617; H -0.551 -0.237 3.084; H 0.959 -1.212 2.993; H -0.236 -3.174 0.280; H -1.881 -2.690 0.820"}}, {"species": "Ni(CO)3(thf)⁻", "spin": "doublet", "⟨S²⟩_in_ωB97M-V": 0.78, "starts_relaxed": {"by the learned potential": 20, "by DFT": 2}, "in_ωB97X-D3(BJ)": {"parts": [{"part": "Ni", "count": 1, "Hirshfeld_charge_e": -0.18, "Hirshfeld_spin": 0.09}, {"part": "CO", "count": 3, "distances_Å": {"Ni–C": 1.772}, "Hirshfeld_charge_e": -0.24, "Hirshfeld_spin": 0.28}, {"part": "thf", "count": 1, "distances_Å": {"Ni–O": 4.885}, "Hirshfeld_charge_e": -0.09, "Hirshfeld_spin": 0.07}], "angles_degrees": {"C–Ni–C": [120], "C–Ni–O": [76, 81, 109]}, "zero_point_energy_eV": 3.852, "atoms_Å": "Ni 0.000 0.000 0.000; C -0.135 -0.832 -1.558; O -0.239 -1.422 -2.557; C -1.361 0.945 0.627; O -2.268 1.528 1.065; C 1.444 -0.232 0.999; O 2.374 -0.421 1.674; C -0.958 -3.418 1.222; C -1.466 -2.544 2.391; C -2.944 -2.308 2.044; O -3.318 -3.383 1.184; C -2.194 -3.562 0.323; H -0.132 -2.926 0.685; H -0.615 -4.403 1.579; H -0.914 -1.594 2.445; H -1.365 -3.069 3.354; H -3.619 -2.321 2.914; H -3.063 -1.345 1.512; H -2.191 -2.779 -0.457; H -2.292 -4.547 -0.159"}}], "notes_on_the_results": {"doubts": ["ωB97M-V lies 0.37 eV outside the other functionals' range for e⁻ + Ni(CO)3(thf) → Ni(CO)2(thf)⁺ + CO + 2 e⁻, so the main value is unsure. In smaller compounds of transition metals where it did so, CCSD(T) usually lay towards the others.", "The double hybrid lies 2.46 eV outside the other functionals' range for e⁻ + Ni(CO)3(thf) → Ni(CO)2(thf)⁻ (as loosely held pieces) + CO⁺ + e⁻ (and over 0.6 eV for the adiabatic ionisation energy, the vertical ionisation energy and 3 more thresholds). Either side may be wrong, as where one determinant describes a species badly.", "In the reference determinant of B2GP-PLYP-D3(BJ), Ni(CO)3(thf)⁻ is a mixture of spins (⟨S²⟩ is 1.00, against 0.75 for a pure doublet), which makes B2GP-PLYP-D3(BJ) less sure.", "In the reference determinant of B2GP-PLYP-D3(BJ), Ni(CO)2(thf)⁻ is a mixture of spins (⟨S²⟩ is 1.36, against 0.75 for a pure doublet), which makes B2GP-PLYP-D3(BJ) less sure.", "In the reference determinant of B2GP-PLYP-D3(BJ), Ni(CO)3⁻ is a mixture of spins (⟨S²⟩ is 0.99, against 0.75 for a pure doublet), which makes B2GP-PLYP-D3(BJ) less sure."]}, "run_times": ["ωB97X-D3(BJ) relaxations of a neutral species, with its vibrations, and its single points in four functionals and with spin–orbit coupling, and its ions at that structure, its Hartree–Fock orbitals and its dipole in small fields, in PySCF (20 atoms): 1,051 s on 16 vCPUs (AMD EPYC).", "search over the ions' shapes, conformers and spins, with the learned potential OrbMol-v2, 4 runs (7 to 20 atoms): 24 to 135 s each on 4 vCPUs (AMD EPYC).", "ωB97X-D3(BJ) relaxations of a cation, with its vibrations, and its single points in four functionals and with spin–orbit coupling, in PySCF (20 atoms): 2,031 s on 16 vCPUs (AMD EPYC).", "ωB97X-D3(BJ) relaxations of an anion, with its vibrations, and its single points in four functionals and with spin–orbit coupling, in PySCF (20 atoms): 2,269 s on 16 vCPUs (AMD EPYC).", "ωB97X-D3(BJ) relaxations of a neutral species, with its vibrations, and its single points in four functionals and with spin–orbit coupling, and its ions at that structure, its Hartree–Fock orbitals and its dipole in small fields, in PySCF, 2 runs (7 to 18 atoms): 522 to 1,773 s each on 8 vCPUs (AMD EPYC).", "ωB97X-D3(BJ) relaxations of a cation, with its vibrations, and its single points in four functionals and with spin–orbit coupling, in PySCF, 2 runs (7 to 18 atoms): 1,022 to 2,260 s each on 8 vCPUs (AMD EPYC).", "ωB97X-D3(BJ) relaxations of an anion, with its vibrations, and its single points in four functionals and with spin–orbit coupling, in PySCF, 2 runs (7 to 18 atoms): 696 to 2,767 s each on 8 vCPUs (AMD EPYC, Intel Xeon).", "ωB97X-D3(BJ) relaxations of a neutral species, with its vibrations, and its single points in four functionals and with spin–orbit coupling, and its ions at that structure, its Hartree–Fock orbitals and its dipole in small fields, in PySCF, 2 runs (2 to 13 atoms): 21 to 278 s each on 4 vCPUs (AMD EPYC).", "ωB97X-D3(BJ) relaxations of a cation, with its vibrations, and its single points in four functionals and with spin–orbit coupling, in PySCF, 2 runs (2 to 13 atoms): 26 to 252 s each on 4 vCPUs (AMD EPYC).", "ωB97X-D3(BJ) relaxations of an anion, in PySCF, 2 runs (2 to 13 atoms): 14 to 40 s each on 4 vCPUs (AMD EPYC, Intel Xeon)."]}